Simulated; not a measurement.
{"formula": "LaOF", "space_group": "F-43m", "property": "band gap", "method": {"name": "HSE06, without phonons or spin–orbit coupling, but for the values that name the coupling", "program": "dft"}, "notes": ["Coordinates of k are in the reciprocal axes of the conventional cell."], "caution": "The crystal's structure or ground state is in some doubt; see the notes after the results.", "values": {"band_gap_eV": 6.72, "gap_type": "direct", "valence_top_at": "X", "conduction_bottom_at": "X", "least_direct_gap_eV": 6.72, "band_gap_with_spin_orbit_eV": 6.67}, "structure": {"cell": {"a": 5.744}, "sites": [["La", "4a", 0, 0, 0], ["O", "4c", 0.25, 0.25, 0.25], ["F", "4d", 0.75, 0.75, 0.75]], "relaxed_in": "r²SCAN", "starting_structure": "a calculated one from the Materials Project"}, "ground_state": {"method": "r²SCAN", "program": "dft", "energy_above_hull_meV_per_atom": 49, "band_gap_eV": 5.32, "magnetic_order": "none"}, "notes_on_the_results": {"notes": ["The conduction bands are as low at a point near k = (1, 0.2, 0.2), to within 0.01 eV.", "The gap with spin–orbit coupling is HSE06's, less the 0.05 eV that the coupling takes from the gap in r²SCAN on this structure.", "The remaining notes are on the crystal's structure and ground state.", "The crystal lies 49 meV per atom above another structure of this formula, one from the Materials Project in space group P4/nmm."], "on_the_method": {"known_error": "In our tests on 19 crystals other than halides to which it gave over 6 eV, HSE06 missed the measured gap, mostly an edge of absorption, by 0.65 eV on average, and was usually too narrow."}}, "run_times": {"this_property": ["HSE06 single point with band energies, 2 runs (3 atoms, 5×5×5 k-mesh): 4 s (bands at 2 k-points) and 6 s (bands at 3 k-points) on 16 vCPUs (Intel Xeon).", "r²SCAN+SOC single point with band energies (3 atoms, 6×6×6 k-mesh, with a search for the band edges over many further k-points): 12 s on 4 vCPUs (Intel Xeon).", "Together these used 3.5 vCPU-minutes.", "Of these, the runs added for a study of the band edges with spin–orbit coupling (methods run: r²SCAN+SOC) used 48 vCPU-seconds.", "A calculation may also rest on runs that weren't added for it."]}}